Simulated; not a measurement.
{"formula": "Li2Ca3N6", "space_group": "Pmma", "property": "surface energy and work function", "of": {"face": "(1 4 0)", "terminations": ["0.5 Ca (out of CaN), with 0.5 N (out of 2 N) at 0.15 Å, 0.5 N (out of CaN) at 0.69 Å, half a plane of Li at 0.80 Å, half a plane of Li at 1.26 Å, CaN0.5 (out of CaN) at 1.42 Å, half a plane of N at 1.57 Å, 1.5 N (out of 2 N) at 1.91 Å, Ca0.5N (out of CaN) at 2.07 Å and Li at 2.21 Å beneath it as cut", "0.5 Ca (out of CaN), with 0.5 N (out of 2 N) at 0.15 Å, half a plane of N at 0.51 Å, 0.5 N (out of CaN) at 0.69 Å, half a plane of Li at 0.80 Å, Ca at 1.03 Å, half a plane of Li at 1.26 Å, CaN0.5 (out of CaN) at 1.42 Å, 2 N at 1.56 Å, 1.5 N (out of 2 N) at 1.91 Å, Ca0.5N (out of CaN) at 2.07 Å and Li at 2.21 Å beneath it as cut"]}, "method": {"name": "r²SCAN on a slab", "program": "dft", "known_error": "In our r²SCAN tests on four faces of Fe and Ni, work functions were 0.25 to 1.0 eV too low, and Fe's mean surface energy matched measurement; other magnets' are untested."}, "notes": ["The slab was started in the crystal's magnetic order, and no other was tried at the face.", "The surface stress is rough: in our test on one face of a metal, it went from 0.8 to 1.9 N/m with the mesh and the thickness.", "The cut isn't flat, but goes round some atoms.", "The cut breaks 20.8 Ca–N (2.46 to 2.55 Å) and 10.4 Li–N (2.23 to 2.26 Å) bonds per nm², for the two new faces together.", "The slab's two sides differ, so its energy and stress are their means, and any pair of numbers is in the order of the terminations.", "The slab is bare and stoichiometric. A learned potential (PET-OMat) chose its cut and starting positions, from which r²SCAN relaxed it, with its middle held. A reconstruction may have been missed, and no other thickness was tried."], "caution": "Some of these results are doubtful; see the notes after them.", "values": {"mean_surface_energy_J_per_m2": 0.92, "work_function_eV": [2.12, 2.5], "mean_tensile_surface_stress_averaged_over_directions_N_per_m": 0.1, "outer_atoms_move_out_from_slab_middle_A": [{"Ca": -0.11}, {"Ca": -0.14}]}, "structure": {"cell": {"a": 4.778, "b": 14.042, "c": 8.1}, "sites": [["Li", "4g", 0, 0.167, 0], ["Li", "4h", 0, 0.3326, 0.5], ["Ca", "2e", 0.25, 0, 0.1801], ["Ca", "2f", 0.25, 0.5, 0.6811], ["Ca", "4k", 0.25, 0.1615, 0.6615], ["Ca", "4k", 0.25, 0.3407, 0.1583], ["N", "4k", 0.25, 0.0463, 0.8928], ["N", "4k", 0.25, 0.1738, 0.2328], ["N", "4k", 0.25, 0.2188, 0.3726], ["N", "4k", 0.25, 0.2805, 0.8738], ["N", "4k", 0.25, 0.3276, 0.7339], ["N", "4k", 0.25, 0.4539, 0.3926]], "relaxed_in": "r²SCAN", "starting_structure": "a measured one from the Crystallography Open Database", "slab": {"atoms": 176, "thickness_A": 11.3, "surface_cell": {"a": 8.1, "b": 23.72, "gamma": 90.0}}}, "ground_state": {"method": "r²SCAN", "program": "dft", "energy_above_hull_meV_per_atom": 74, "magnetic_order": "ferrimagnetic", "kind_of_order_is_decided_in_this_method": false}, "notes_on_the_results": {"notes": ["Relaxing moves Li atoms by up to 2.4 Å, so the values are of a face that has rearranged, and may no longer end as it was cut.", "Relaxed in a learned potential, the crystal itself gains a little by distorting, which may have lowered this surface energy by up to 0.06 J/m².", "The final run, on a finer mesh than the relaxation's, leaves forces of up to 0.19 eV/Å, so the moves are rough.", "Another cut of this face gives 0.91 J/m², as the mean of its two sides.", "The remaining notes are on the crystal's structure and ground state.", "The crystal's structure is within 0.1 Å of space group P6_3/mcm.", "The magnetic order is undecided, since the lowest states are too close to rank with confidence. DFT often gives a metal weak moments that the real one lacks, so this one's may not be real.", "In its magnetic order, a distortion shifts atoms by up to 0.02 Å, which is averaged out in the structure that is given."]}, "run_times": {"this_property": ["The learned potential PET-OMat, first guess at the structure, which DFT may not use (44 atoms): 17 s on 4 vCPUs (AMD EPYC).", "The learned potential PET-OMat, screening and relaxations of candidate slabs, 6 runs: from 15 s (at most 96 atoms) to 28 min (at most 200 atoms, 6 faces) on 16 vCPUs, summing to 64 min.", "r²SCAN relaxation in a fixed cell, 3 runs (176 atoms, 8 k-points, spin-polarised, cell with vacuum): from 15 min (7 steps) to 46 min (16 steps) on 16 vCPUs (AMD EPYC), summing to 1.7 h.", "r²SCAN relaxation in a fixed cell, 2 runs (176 atoms, 10 k-points, spin-polarised, cell with vacuum): 16 min (9 steps) and 26 min (13 steps) on 32 vCPUs (AMD EPYC).", "r²SCAN single point, 4 runs (176 atoms, spin-polarised, cell with vacuum): from 9.4 min (18 k-points) to 29 min (21 k-points) on 32 vCPUs (AMD EPYC), summing to 71 min.", "r²SCAN single point, 3 runs (spin-polarised): from 5.5 min (44 atoms, 378 k-points) to 23 min (176 atoms, 18 k-points, cell with vacuum) on 16 vCPUs (AMD EPYC), summing to 41 min.", "Together these used 116 vCPU-hours.", "These runs were for 5 cuts of its faces together."]}}